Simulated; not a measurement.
{"formula": "MnTa2O6", "space_group": "P4_2/mnm", "property": "magnetic ordering temperature, exchange couplings and magnons", "method": {"name": "r²SCAN+U (U = 1.7 eV on Mn) fit to collinear orders' energies, with a classical Monte Carlo", "program": "The DFT code and UppASD 6.0.2", "known_error": "On oxides and fluorides with a U it was mostly too low, and came within a quarter of the measured ordering temperature for 7 of 9 in our first test but only 1 of 11 in a second, where it gave 0.1 to 2 times the measured one, and it was far too high for a ferromagnetic iodide."}, "notes": ["These values belong to the calculated collinear order, which may well not be the real one, and another order would have others.", "The couplings are from the energies of collinear orders, with the relaxed crystal held. 13 runs were made, in cells of up to 36 atoms. The k-meshes have 24 to 48 points.", "The model leaves out anisotropy, which can hold a collinear order against a small gain.", "The Curie–Weiss temperature is much rougher than an ordering temperature, and can have the wrong sign where couplings compete.", "A coupling's neighbours are the number of such pairs that an atom of its first site has, on average.", "With the same couplings, quantum spins S would have mean-field and Curie–Weiss temperatures (S + 1)/S times as large as these classical ones.", "With a U the couplings and magnons may still be too strong. Classical spins order too low, which can hide that in the temperature.", "The values leave out spin–orbit coupling.", "The remaining notes are on the crystal's structure and ground state.", "In our tests on oxides of divalent Mn or Ni, the gap in r²SCAN with a U was mostly too narrow, by up to 1.8 eV.", "r²SCAN+U can choose the wrong magnetic order, or give one to a crystal that really has none."], "caution": "Some of these results are doubtful; see the notes after them.", "values": {"neel_temperature_K": null, "mean_field_temperature_K": null, "curie_weiss_temperature_K": -18, "model_keeps_the_order": false, "magnon_bandwidth_meV": null, "mean_spins_with_what_they_induce_μB": {"Mn": 5.0}, "chief_couplings": [{"pair": "Mn–Mn", "distance_Å": 4.78, "neighbours": 4, "spins": "half opposed", "J_meV": -0.03}, {"pair": "Mn–Mn", "distance_Å": 5.75, "neighbours": 8, "spins": "half opposed", "J_meV": -0.01}, {"pair": "Mn–Mn", "distance_Å": 6.76, "neighbours": 2, "spins": "opposed", "J_meV": -2.26}, {"pair": "Mn–Mn", "distance_Å": 9.32, "neighbours": 2, "spins": "parallel", "J_meV": -0.01}]}, "measured": ["Measured on MnTa2O6 (Pbcn): Curie-Weiss temperature -22 K (ceramic, Curie-Weiss fit 90-300 K)."], "structure": {"cell": {"a": 4.78, "c": 9.316}, "sites": [["Mn", "2a", 0, 0, 0], ["Ta", "4e", 0, 0, 0.3324], ["O", "4f", 0.315, 0.315, 0], ["O", "8j", 0.2929, 0.2929, 0.3182]], "relaxed_in": "r²SCAN+U (U = 1.7 eV on Mn)", "starting_structure": "a guess, made by putting other elements into another crystal's structure, and relaxing or resizing it with learned potentials"}, "ground_state": {"method": "r²SCAN+U", "program": "dft", "energy_above_hull_meV_per_atom": 10, "magnetic_order": "antiferromagnetic"}, "notes_on_the_results": {"notes": ["They are fitted to E = −Σ J e·e over pairs of unit vectors, so a positive J favours parallel spins. There are 4 couplings, out to 9.3 Å, which take in those of longer bonds. The fit has no separate term for 2 bonds within that reach, the shortest at 6.76 Å, so their couplings are either missing or taken in by others. The fit misses the energies by 0.01 meV per spin, where those energies span 4.6 meV per spin.", "All of one atom's couplings add up to: Mn +4.49 meV. In such a sum each counts as positive where it favours this order. In the model, parallel spins lie 4.6 meV per spin above this order, with the structure held.", "Cooled in UppASD, the model ends in a spiral or canted state, 0.03 meV per spin below this order. That gain is 1.3% of the cooled state's energy. In that state the Mn–Mn pairs at 4.78 Å that are opposed in this order have a mean cosine of −0.24, and the Mn–Mn pairs at 9.32 Å that are parallel in this order have a mean cosine of −1.00.", "In a classical Monte Carlo (UppASD) the cooled state orders at 2.2 K, against 18 K in mean field. Since that state isn't the collinear order that was calculated, neither of its temperatures is given as a value. In one direction its order has next to no stiffness, since its layers or chains are hardly coupled or since couplings cancel, and a lone layer or chain of such spins never quite orders. So the Monte Carlo's figure is only an estimate: the temperature at which the order spreads across the finite sample that was simulated, or across one of its layers. Whether and where the real crystal orders would depend on its anisotropy and on quantum fluctuations, which are left out.", "The remaining notes are on the crystal's structure and ground state.", "The crystal's relaxation began in space group P2_1/c with 18 atoms in the primitive cell, and ended within 0.03 Å of the higher symmetry of space group P4_2/mnm.", "The crystal lies 10 meV per atom above another structure of this formula, a measured one (COD 8103683) in space group Pbcn."]}, "run_times": {"this_property": ["r²SCAN+U single point, 7 runs (spin-polarised): from 15 s (18 atoms, 48 k-points) to 48 s (36 atoms, 24 k-points) on 4 vCPUs (AMD EPYC), summing to 3.2 min.", "r²SCAN+U single point, 6 runs (36 atoms, spin-polarised): from 10 s to 17 s (both of those: 32 k-points) on 16 vCPUs (AMD EPYC), summing to 83 s.", "UppASD, classical Heisenberg Monte Carlo temperature scan with the model's ground state (4 spins and 32 couplings per cell, supercells of some thousands of spins): 71 s on 16 vCPUs (AMD EPYC).", "Together these used 54 vCPU-minutes."]}}